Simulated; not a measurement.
{"formula": "NaSn(HPO4)F", "space_group": "Pnma", "property": "one free layer's structure and bands, and the energy to peel it off the crystal", "method": {"name": "r²SCAN+rVV10, with HSE06 for the gap that is marked so", "program": "dft", "known_error": "In our tests its exfoliation energies lay within the wide scatter of measurements for three crystals and 35% under the one measurement for a fourth, the gaps of 11 monolayers were on average a fifth narrower than tunnelling spectra give on a substrate (which itself narrows them), and the ionisation energies of three dichalcogenides were within 0.15 eV of the usual values on a substrate, so that with the narrow gaps their affinities came out 0.4 to 0.6 eV too large, while wide-gap BN's ionisation energy was 1.5 eV too small. Those tests were all without HSE06."}, "notes": ["The layers touch through hydrogen atoms and may be held by hydrogen bonds, which hold none of the crystals in our tests.", "X lies along the layer's a, and Y along its b.", "The layer's other figures leave out spin–orbit coupling.", "The shortest contact between the crystal's layers is H–O.", "The layer was relaxed with about 14 Å of vacuum between its images, keeping its symmetry, and wasn't tested for distortions or unstable vibrations. Its cell is converged to about 0.3% by its stress, with any steps made between relaxations in fixed cells.", "The space group and the ground state are the bulk crystal's, as are the sizes of the errors in the later notes, though their warnings about the method hold for the layer too.", "The remaining notes are on the crystal's structure and ground state.", "The gap in r²SCAN+rVV10 is typically 20 to 30% too narrow, by our tests."], "caution": "Some of these results are doubtful; see the notes after them.", "values": {"exfoliation_energy_meV_per_Å2": 35.7, "exfoliation_energy_meV_per_atom": 49, "layer_band_gap_eV": 4.22, "layer_gap_is_direct": false, "layer_least_direct_gap_eV": 4.58, "layer_valence_top_at": "Y", "layer_conduction_bottom_at": "X", "layer_band_gap_hse06_eV": 4.9, "layer_band_gap_with_spin_orbit_eV": 4.2, "layer_ionisation_energy_eV": 5.46, "layer_electron_affinity_eV": 1.25, "layer_magnetic_order": "none", "layer_thickness_between_outermost_nuclei_Å": 8.96, "layer_strain_when_freed_percent": {"least": -0.6, "greatest": 1.3}, "layer_spacing_in_the_crystal_Å": 9.28, "shortest_contact_between_layers_Å": 1.77}, "structure": {"free_layer": {"layer_group_in_its_standard_setting": "p2_1/m11", "cell": {"a": 4.801, "b": 5.157, "gamma": 90.0}, "columns": ["element", "x", "y", "height_Å"], "atoms": [["Na", 0.2716, 0.75, -0.138], ["Na", 0.7284, 0.25, 0.138], ["Sn", 0.2857, 0.25, -2.615], ["Sn", 0.7143, 0.75, 2.615], ["H", 0.8272, 0.75, -4.479], ["H", 0.1728, 0.25, 4.479], ["P", 0.7361, 0.75, -2.378], ["P", 0.2639, 0.25, 2.378], ["O", 0.6593, 0.75, -3.953], ["O", 0.0484, 0.75, -2.244], ["O", 0.5963, 0.5085, -1.79], ["O", 0.5963, 0.9915, -1.79], ["O", 0.4037, 0.0085, 1.79], ["O", 0.4037, 0.4915, 1.79], ["O", 0.9516, 0.25, 2.244], ["O", 0.3407, 0.25, 3.953], ["F", 0.1642, 0.25, -0.666], ["F", 0.8358, 0.75, 0.666]], "relaxed_in": "r²SCAN+rVV10"}, "bulk_crystal": {"cell": {"a": 4.74, "b": 5.187, "c": 18.553}, "sites": [["Na", "4c", 0.2252, 0.25, 0.008], ["Sn", "4c", 0.286, 0.25, 0.6411], ["H", "4c", 0.1822, 0.25, 0.2557], ["P", "4c", 0.263, 0.25, 0.3714], ["O", "4c", 0.3493, 0.25, 0.2872], ["O", "4c", 0.4461, 0.25, 0.1232], ["O", "8d", 0.0997, 0.5091, 0.9039], ["F", "4c", 0.1645, 0.25, 0.5358]], "relaxed_in": "r²SCAN+rVV10", "starting_structure": "a measured one from the Crystallography Open Database"}}, "ground_state": {"method": "r²SCAN+rVV10", "program": "dft", "energy_above_hull_meV_per_atom": 0, "magnetic_order": "none"}, "notes_on_the_results": {"notes": ["Where the edges lie is less sure than the gap, since other valleys may come close.", "In HSE06, by the DFT code, at the same positions and without spin–orbit coupling, the layer's gap is 4.90 eV, indirect by 0.34 eV. The crystal's gap in HSE06 is 4.53 eV.", "In the DFT code's r²SCAN+rVV10, the layer's gap is 4.20 eV with spin–orbit coupling and 4.22 eV without."]}, "run_times": {"this_property": ["r²SCAN+rVV10 single point, 13 runs: from 8 s (18 atoms, 25 k-points, cell with vacuum) to 1.9 min (36 atoms, 50 k-points) on 4 vCPUs, summing to 11 min.", "r²SCAN+rVV10 relaxation in a fixed cell, 2 runs (18 atoms, 25 k-points, cell with vacuum): 16 s (6 steps) and 17 s (7 steps) on 4 vCPUs.", "r²SCAN+rVV10 relaxation in a fixed cell, 5 runs: from 7 s (18 atoms, 25 k-points, cell with vacuum, 6 steps) to 52 s (36 atoms, 50 k-points, 8 steps) on 16 vCPUs (AMD EPYC), summing to 2.5 min.", "r²SCAN+rVV10 single point, 2 runs (18 atoms, cell with vacuum): 14 s (25 k-points) and 16 s (18 k-points) on 4 vCPUs (AMD EPYC).", "r²SCAN+rVV10 single point with band energies, 12 runs (18 atoms, 25 k-points, cell with vacuum): from 8 s (bands at 30 k-points) to 17 s (bands at 64 k-points) on 16 vCPUs (AMD EPYC), summing to 2.2 min.", "HSE06 single point with band energies, 2 runs (12 k-points): 22 s (18 atoms, bands at 3 k-points, cell with vacuum) and 30 s (36 atoms, bands at 4 k-points) on 16 vCPUs (AMD EPYC).", "r²SCAN+rVV10+SOC single point with band energies (18 atoms, 18 k-points, bands at 13 k-points, cell with vacuum): 19 s on 16 vCPUs (AMD EPYC).", "Together these used 2.3 vCPU-hours."]}}